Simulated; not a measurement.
{"fragment": "CH3O", "formula": "CH3O", "face": "HfSi(210)", "about": "Part of a network of reactions for the thermal atomic layer deposition of HfSi on itself. The slab was cut from the crystal at rev-vdW-DF2's lattice (a = 6.878, b = 3.778, c = 5.234 Å), and is 6.0 Å thick, with its lowest 42% of atoms held and Si outermost. In rev-vdW-DF2 it had the lowest surface energy of 39 endings of 9 low-index faces that aren't polar, each in its smallest cell, at chemical potentials midway between those of the film's equilibria with its two neighbouring solids. In rev-vdW-DF2's tests of this slab with Cl, CO and an adatom, a finer k-mesh than the energies' moved an energy of adsorption by up to 0.004 eV (0.2%), a wider cell (where the site was the same) by 0.009 eV (0.5%), and more held layers by 0.07 eV (4.1%), where the percentages are of those energies' mean size.", "method": "Plane-wave PAW DFT. rev-vdW-DF2 made the structures and vibrations, from starts that learned potentials proposed, and r²SCAN+rVV10, optB88-vdW and RPBE are single points on those structures. optB88-vdW is close kin to rev-vdW-DF2, so their agreement shows little, and RPBE has no dispersion, so it binds large fragments too weakly. A star marks what is adsorbed. Each fragment is alone in its cell on a clean face, where a film that grows is crowded and rough. Energies are electronic, with no zero-point energy unless they say so. The slab is Hf24Si24, with its lowest 20 atoms held, in a cell of 1.07 nm² by 22.5 Å, with a dipole correction. Its k-mesh is 2×2 shifted for structures and 3×3 for energies, which are extrapolated from a Gaussian smearing of 0.2 eV. Each energy had a search for lower electronic states. rev-vdW-DF2's also tested for a magnet, and the other methods have spin only where it found one. Free molecules and solids were relaxed in rev-vdW-DF2 too, in cells and meshes of their own, and each method has one cutoff for them and the slab. Atoms count as bonded within 1.22 times the sum of their covalent radii plus 0.1 Å, and hollows of different stacking aren't told apart. Wavenumbers are with the slab held still, so by the reduced mass the stretch of a bond to one of its atoms is too low, by up to about half where that atom is much the lighter.", "search": "The learned potential PET-MAD relaxed 40 starts, which were made by docking it at random sites. It then tried 16 changes to the lowest. Another learned potential relaxed 96 more starts. DFT relaxed 5 of the proposed structures.", "known_errors": ["Against 9 binding energies of H, O and small molecules on Ru, Rh and Ir, derived from measurements, the mean absolute error was 0.33 eV (29% of the mean size) in rev-vdW-DF2, 0.49 (43%) in r²SCAN+rVV10, 0.33 (29%) in optB88-vdW and 0.29 (25%) in RPBE. In rev-vdW-DF2, all of them were too strong. RPBE's error is mostly that of NH₃ and two alkanes, which it binds too weakly or not at all. In rev-vdW-DF2, 7 differences between them of over 0.2 eV (0.61 on average) were 25% off, and 100% had the right sign. So rev-vdW-DF2 missed our pass mark (0.2 eV and 25%, with differences under 50% off and 85% right in sign). Trends between faces are barely tested. No measured case had a halogen, a precursor or a large ligand, or was on Mo or a compound.", "A random 75 early fragments were searched again, about three times as hard and from another seed. In rev-vdW-DF2 that found a state over 0.1 eV lower (3% of a mean formation energy) in 6 of them, by at most 0.8 eV. The larger ones among them had had about 50 to 65 starts on PET-MAD, where later ones have 112."], "formation_energy_eV": {"reaction": "CH4(g) + H2O(g) → CH3O* + 1.5 H2(g)", "rev-vdW-DF2": -0.37, "r²SCAN+rVV10": -0.28, "optB88-vdW": -0.5, "RPBE": 0.15, "range": "0.65 eV, 200% of their mean size (0.22 eV without RPBE)", "signs": "differ, but only by RPBE's"}, "in_rev-vdW-DF2": {"bonded": "O to 1 Hf", "bonds_to_the_slab_Å": {"O5–Hf(s)": [1.9]}, "own_bonds_Å": {"C1–H2": 1.1, "C1–H3": 1.1, "C1–H4": 1.1, "C1–O5": 1.4}, "bader_charge_e": -0.57, "bader_charges_e": {"C1": 0.55, "H2": 0.01, "H3": 0.01, "H4": 0.01, "O5": -1.17}, "work_function_eV": {"clean": 4.4, "with_it": 4.18}, "d_band_centre_of_the_bonded_atoms_when_clean_eV": 1.36, "largest_move_of_a_slab_atom_Å": 0.36, "wavenumbers_cm-1": "25 35 71 174 190 432 1137 1138 1159 1423 1436 1437 2903 2961 2964", "structure_Å": "C1 0.00 0.00 3.21; H2 -0.30 -0.95 3.68; H3 0.98 0.31 3.61; H4 -0.74 0.77 3.46; O5 0.08 -0.16 1.82; Hf(s) 0.18 -0.31 -0.07"}, "run_times": ["a search for a fragment's poses with the learned potential PET-MAD (53 atoms): 149 s on 16 vCPUs (Intel Xeon).", "relaxations with a learned potential, and not DFT (53 atoms): 17 s on one shared H100.", "rev-vdW-DF2 relaxation of a slab, 6 runs (48 to 53 atoms): 69 to 348 s each on 16 vCPUs (AMD EPYC, Intel Xeon).", "rev-vdW-DF2 single point on a slab, with a search for lower electronic states, 3 runs (48 to 53 atoms): 25 to 248 s each on 16 vCPUs (AMD EPYC, Intel Xeon).", "r²SCAN+rVV10 single point on a slab, with a search for lower electronic states, 2 runs (48 to 53 atoms): 90 to 99 s each on 16 vCPUs (AMD EPYC).", "optB88-vdW single point on a slab, with a search for lower electronic states, 2 runs (48 to 53 atoms): 39 to 50 s each on 16 vCPUs (AMD EPYC).", "RPBE single point on a slab, with a search for lower electronic states, 2 runs (48 to 53 atoms): 24 to 39 s each on 16 vCPUs (AMD EPYC).", "rev-vdW-DF2 force constants of an adsorbate by finite differences in the DFT code (53 atoms): 607 s on 16 vCPUs (Intel Xeon)."]}